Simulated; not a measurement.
{"formula": "NaAcS2", "space_group": "I4_1/amd", "property": "refractive index and optical absorption", "method": {"name": "r²SCAN+rVV10 by independent particles, moved to HSE06's gap, without excitons, local fields, phonons or spin–orbit coupling", "program": "dft", "known_error": "In our tests on 54 crystals with direct gaps over 1.2 eV, it missed the refractive index measured below the gap by 3% on average, while Abbe numbers were about a quarter too high, and absorption near the edge was often only half the measured."}, "notes": ["The onsets share the error of HSE06's gap. In our tests on 150 semiconductors to which it gave 1 to 4 eV, HSE06 missed the measured gap by 0.3 eV on average, and was up to about 1 eV too narrow in ionic ones.", "Coordinates of k are in the reciprocal axes of the conventional cell.", "The remaining notes are on the crystal's structure and ground state.", "The gap in r²SCAN+rVV10 is typically 20 to 30% too narrow, by our tests."], "caution": "Some of these results are doubtful; see the notes after them.", "structure": {"origin_choice": 2, "cell": {"a": 5.947, "c": 12.325}, "sites": [["Na", "4a", 0, 0.75, 0.125], ["Ac", "4b", 0, 0.25, 0.375], ["S", "8e", 0, 0.25, 0.133]], "relaxed_in": "r²SCAN+rVV10", "starting_structure": "a calculated one, made by putting other elements into a structure from the Materials Project or the Crystallography Open Database and relaxing it with the learned potential PET-OMat"}, "values": {"refractive_index_at_long_wavelengths": 2.15, "electronic_permittivity": 4.63, "refractive_index_at_589_nm": 2.24, "refractive_index_at_589_nm_by_polarisation": {"across c": 2.25, "along c": 2.24}, "birefringence_at_long_wavelengths": 0.002, "birefringence_at_589_nm": 0.003, "abbe_number": 17, "onset_of_direct_absorption_at_1_per_μm_eV": 3.79, "onset_above_band_gap_eV": 0.27, "onset_of_direct_absorption_at_10_per_μm_eV": 4.09, "direct_absorption_at_589_nm_per_μm": 0, "efficiency_of_an_ideal_solar_cell_0.5_μm_thick_by_direct_absorption_percent": 0.4}, "ground_state": {"method": "r²SCAN+rVV10", "program": "dft", "energy_above_hull_meV_per_atom": 0, "magnetic_order": "none"}, "notes_on_the_results": {"notes": ["Every transition is moved up by 0.55 eV, which makes the least direct gap 3.68 eV, as in HSE06. The band gap in HSE06 is 3.52 eV, and without phonons nothing is absorbed between the two.", "The transition across r²SCAN+rVV10's least direct gap, at the zone-boundary point k = (0, 0, 1), is weak: its Kane energy 2|p|²/m is 0.23 eV, as a mean over polarisations (0.00 across c and 0.70 along c). Several states lie at each end, and the Kane energy is summed over those at one end. The first transition at that point whose mean Kane energy is 1 eV or more lies 0.16 eV higher.", "Some polarisation reaches 1 per μm at 3.71 eV, and at 3.80 eV all of them do, a spread of 0.09 eV. By axis, it is first reached at 3.80 eV across c and 3.71 eV along c.", "Up to 11 eV, the mean ε₂, smoothed by 0.1 eV, has peaks of 6.7 at 5.9 eV, 8.8 at 6.8 eV and 7.4 at 8.0 eV.", "Spin–orbit coupling, which is left out, narrows the least direct gap by 0.15 eV, and may move the onsets by as much.", "The remaining notes are on the crystal's structure and ground state.", "Only estimates put some other structures of this formula higher, so one may still be lower. They rest partly on a stored DFT result in the DFT code's r²SCAN, shifted by a fit to the scale of the DFT code's r²SCAN+rVV10, and partly on a structure that a learned potential relaxed, and DFT didn't."]}, "run_times": {"this_property": ["HSE06 single point with band energies (8 atoms, 75 k-points, bands at 6 k-points): 5.2 min on 16 vCPUs (AMD EPYC).", "r²SCAN+rVV10 single point with independent-particle optics, 2 runs (8 atoms, 75 k-points): 30 s (1 k-point for the optics, 42 empty bands) and 3.5 min (64 empty bands, k·p interpolation between the k-points) on 4 vCPUs (Intel Xeon).", "Together these used 99 vCPU-minutes."]}}